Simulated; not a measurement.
{"formula": "MgAu6Ge2", "space_group": "C2/m", "property": "orbital make-up of the electronic states", "method": {"name": "r²SCAN, with Löwdin's projections of the states", "program": "our DFT code", "known_error": "In our tests on 61 crystals, our DFT code and VASP agreed within 0.05 eV on a centre and 1 point on a share nine times in ten, but another choice of orbitals often changes a share by 10 to 60% of itself, and typically moves a centre by 0.1 eV, or by 0.3 for an early metal's d and 0.7 for a metal's p."}, "notes": ["Our DFT code projects the states on free atoms' orbitals, made orthogonal by Löwdin's method, and our own script averages over energy, so counts and shares are approximate.", "A shell's centre is the mean energy of the middle 80% of its filled states, over all its element's atoms, and its marks are the means around their 10% and 90% points. Its count includes its share of the bonds, so a formally empty shell has one too.", "Energies are from the Fermi level, and states are counted down to −12 eV, or −17 for Ge 4s and Ge 4p. A shell may have gaps between its marks, so its centre is a mean and needn't be a level. Weight in a distant band can pull a mark far out, and the centre too.", "Densities of states are of both spins, and are converged to about 5%, except beside narrow peaks and in dips. Those at the Fermi level are averaged over about 0.1 eV, so beside a steep edge they take in its tail.", "These states are calculated without spin–orbit coupling, which would split Au 5d."], "caution": "Some of these results are doubtful; see the notes after them.", "values": {"filled_shells": {"Au 5d": {"electrons_per_atom": 9.7, "centre_eV": -4.7, "lower_mark_eV": -6.3, "upper_mark_eV": -3.0}, "Ge 4s": {"electrons_per_atom": 1.8, "centre_eV": -8.33, "lower_mark_eV": -11.1, "upper_mark_eV": -1.7}, "Ge 4p": {"electrons_per_atom": 2.8, "centre_eV": -4.1, "lower_mark_eV": -7.5, "upper_mark_eV": -0.7}}, "states_at_the_fermi_level_per_eV_per_atom": 0.27, "mean_states_per_eV_per_atom_in_ranges_from_the_fermi_level": {"−1.5 to 0 eV": 0.31, "−0.3 to 0 eV": 0.28, "0 to 0.3 eV": 0.28, "0 to 1.5 eV": 0.3}, "shares_at_the_fermi_level_percent": {"Ge 4p": 32, "Au 5d": 18, "Ge 4s": 6, "the rest": 43}, "states_at_the_fermi_level_per_eV_per_atom_of_its_element": {"Au 5d": 0.076, "Ge 4s": 0.073, "Ge 4p": 0.4}}, "structure": {"cell": {"a": 11.066, "b": 4.842, "c": 7.87, "beta": 127.18}, "sites": [["Mg", "2a", 0, 0, 0], ["Au", "4i", 0.1498, 0, 0.8182], ["Au", "4i", 0.325, 0, 0.3608], ["Au", "4i", 0.5373, 0, 0.8612], ["Ge", "4i", 0.1461, 0, 0.4748]], "relaxed_in": "r²SCAN", "starting_structure": "a calculated one from the Alexandria database"}, "ground_state": {"method": "r²SCAN", "program": "our DFT code", "energy_above_hull_meV_per_atom": 126, "magnetic_order": "none"}, "notes_on_the_results": {"notes": ["Within 1.5 eV of the Fermi level the density of states, per eV and atom and averaged over about 0.1 eV, is highest (0.38) at −1.25 eV. Within 1.5 eV of the Fermi level it is lowest (0.23) at +1.40 eV.", "The rest of the states lies in shells that aren't named, such as most elements' outer s, or in no orbital, as between the atoms. At the Fermi level it is so large that the named shells are a poor description. Most metals' empty p shells aren't projected on, so their neighbours' counts and shares take in part of that weight."]}, "run_times": {"this_property": ["Our DFT code, r²SCAN single point with density of states (9 atoms, 9×9×9 k-mesh, 16×16×16 k-mesh for the density of states): 2.3 min on 16 vCPUs (Intel Xeon)."]}}